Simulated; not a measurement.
{"material": "amorphous Sb₁₇As₆Te₇₇", "family": "chalcogenide glasses", "design": {"Ge": 0, "As": 6, "Sb": 17, "Si": 0, "Ga": 0, "chalcogens": {"Te": 100}}, "nominal_atomic_percent": {"Sb": 17, "As": 6, "Te": 77.0}, "method": "One small cell of this glass, which a learned potential quenched from the melt. r²SCAN-D3 in the DFT code relaxed the atoms without spin, in a cell whose volume the potential had set, and HSE06 was run on the result. A gap lies between a cell's highest filled and lowest empty levels at Γ. The gap without tail states leaves about four orbitals per hundred atoms out of each band. The formation energy is from the elements' crystals, with no correction. The quench is many orders of magnitude faster than any real melt's, and the glass has no hydrogen or pores, so a deposited film may be denser or lighter. This composition may crystallise or unmix when it is really melted. In tests r²SCAN-D3 lowered the potential's resting cells by 20 to 75 meV/atom, so the potential's structures are approximate. No glass with Sb and without Ge was compared with measurements. In such selenides this potential has given Sb four Se at 2.72 Å, where measured Ge–Ga–Sb–Se glasses have three at 2.58 Å, so this network may be its artefact.", "check_against_measurements": "None of these values has been checked against measurements.", "atoms_in_the_cell": {"As": 5, "Sb": 13, "Te": 60}, "shows_crystalline_order": false, "formation_energy_ev_per_atom": 0.046, "r2scan_gap_ev": 0.303, "r2scan_gap_without_tail_states_ev": 0.804, "hse06_gap_ev": 0.422, "hse06_gap_without_tail_states_ev": 1.047, "relaxation": {"converged": true, "steps": 18, "energy_change_ev": -3.67, "largest_force_left_ev_per_angstrom": 0.054}, "structure_from_the_learned_potential": {"cubic_cell_side_angstrom": 13.874, "positions_angstrom": {"As": [[7.304, 10.252, 6.177], [3.526, 2.126, 5.164], [13.119, 5.334, 5.571], [7.691, 6.035, 6.903], [7.913, 8.75, 13.264]], "Sb": [[1.117, 8.097, 7.279], [0.642, 3.138, 13.611], [4.68, 10.839, 5.734], [1.229, 9.25, 3.18], [7.85, 3.776, 8.474], [4.16, 9.083, 0.021], [3.522, 13.453, 12.223], [10.715, 8.776, 4.163], [10.771, 1.162, 0.392], [2.26, 8.92, 11.591], [7.782, 11.981, 8.309], [11.461, 3.591, 10.458], [13.337, 0.921, 3.533]], "Te": [[2.11, 0.782, 7.042], [4.485, 5.898, 10.001], [9.88, 7.056, 13.74], [9.548, 6.192, 3.658], [0.969, 5.543, 8.779], [4.324, 1.624, 10.4], [7.113, 2.895, 3.252], [5.035, 13.342, 7.858], [5.965, 7.009, 13.104], [5.364, 12.639, 3.323], [8.473, 11.895, 4.458], [0.384, 2.542, 10.284], [3.658, 1.971, 0.548], [4.106, 4.199, 7.785], [6.765, 0.624, 1.095], [12.531, 8.539, 2.053], [10.566, 1.588, 3.236], [0.237, 13.729, 11.209], [8.581, 5.029, 10.941], [9.103, 0.046, 6.486], [13.627, 9.611, 9.644], [2.909, 0.136, 3.402], [12.489, 12.038, 3.82], [12.594, 6.384, 10.125], [6.886, 7.574, 3.436], [4.533, 3.908, 2.588], [11.686, 12.917, 7.571], [0.681, 12.163, 8.695], [7.763, 2.614, 12.99], [6.014, 1.351, 5.888], [11.64, 8.849, 12.385], [4.14, 3.854, 12.095], [9.498, 7.621, 9.757], [1.056, 3.798, 2.545], [5.402, 5.635, 5.702], [10.517, 3.454, 7.661], [10.288, 11.326, 12.143], [13.453, 1.792, 6.446], [11.888, 7.541, 6.433], [10.441, 10.546, 8.508], [4.217, 8.829, 3.727], [7.94, 9.75, 1.917], [12.312, 4.909, 3.074], [0.956, 6.497, 12.832], [1.558, 6.448, 4.9], [11.79, 4.077, 13.561], [0.545, 10.632, 13.061], [6.965, 7.977, 8.594], [3.528, 11.344, 10.014], [3.91, 8.638, 7.785], [13.584, 0.439, 0.481], [2.174, 11.44, 1.289], [6.106, 12.388, 12.965], [0.623, 10.966, 5.442], [7.951, 0.715, 10.33], [2.567, 7.008, 1.159], [10.634, 0.639, 10.915], [8.271, 4.544, 1.177], [6.167, 10.393, 10.734], [10.162, 12.113, 0.897]]}}, "structure_relaxed_by_dft": {"cubic_cell_side_angstrom": 13.874, "positions_angstrom": {"As": [[7.277, 10.336, 6.464], [3.194, 2.03, 5.091], [13.325, 5.407, 5.28], [7.349, 5.84, 6.852], [8.03, 8.705, 13.62]], "Sb": [[0.992, 8.517, 6.882], [0.537, 3.089, 13.153], [4.714, 11.098, 5.99], [1.45, 9.019, 2.93], [7.628, 3.697, 8.657], [4.173, 8.855, 0.1], [3.94, 13.227, 12.762], [10.409, 8.672, 4.619], [10.69, 1.218, 13.793], [2.033, 8.67, 11.257], [7.772, 12.089, 8.499], [11.283, 3.319, 10.203], [13.464, 0.998, 3.156]], "Te": [[1.751, 1.062, 7.114], [4.764, 5.989, 10.544], [9.925, 6.931, 13.578], [9.366, 6.112, 4.22], [1.305, 5.964, 8.535], [4.393, 1.728, 10.734], [7.082, 3.178, 3.426], [4.771, 13.324, 7.993], [6.182, 6.904, 13.696], [5.949, 13.044, 3.681], [8.475, 12.003, 4.745], [0.231, 2.353, 10.133], [3.579, 1.905, 1.017], [4.282, 4.024, 8.64], [6.974, 0.596, 1.46], [12.194, 8.644, 2.438], [10.781, 1.638, 2.958], [0.337, 13.514, 10.893], [8.652, 5.13, 10.992], [9.275, 0.402, 6.407], [13.754, 9.789, 9.556], [3.011, 13.861, 3.459], [12.238, 11.586, 2.689], [12.785, 6.159, 9.858], [6.64, 7.448, 3.617], [4.492, 3.895, 2.811], [11.632, 12.937, 7.22], [0.887, 12.175, 8.311], [7.976, 2.725, 13.204], [5.475, 1.655, 6.391], [11.808, 8.847, 12.523], [4.343, 3.744, 12.674], [9.329, 7.545, 9.621], [0.712, 3.713, 2.354], [4.903, 5.468, 6.183], [10.124, 3.216, 7.427], [10.418, 11.188, 12.017], [13.169, 1.723, 5.999], [12.019, 7.265, 6.584], [10.389, 10.734, 8.718], [4.465, 9.366, 2.98], [8.099, 9.492, 2.346], [12.172, 5.226, 2.873], [0.456, 6.49, 12.46], [1.724, 6.684, 4.658], [11.679, 3.865, 13.227], [0.701, 10.718, 12.851], [6.794, 7.763, 8.515], [3.976, 11.308, 10.496], [3.822, 8.983, 7.59], [13.65, 0.403, 13.863], [2.501, 11.575, 0.932], [6.622, 12.536, 13.291], [0.901, 10.889, 4.982], [7.51, 1.105, 10.524], [2.495, 6.674, 0.696], [10.355, 0.589, 10.668], [8.571, 4.482, 1.469], [6.577, 10.403, 10.635], [10.04, 11.907, 0.947]]}}, "run_times": ["a learned potential's quench at 0.5 K/ps in LAMMPS, 4 melts to a run, 4 runs (400 atoms): 4,234 to 5,151 s each on 4 vCPUs (AMD EPYC).", "a learned potential's quench of 6 small cells in LAMMPS (79 atoms): 222 s on 4 vCPUs (AMD EPYC).", "r²SCAN-D3 relaxation, 6 runs (78 to 79 atoms): 141 to 270 s each on 16 vCPUs (AMD EPYC, Intel Xeon).", "r²SCAN-D3 single point, 6 runs (78 to 79 atoms): 9 to 17 s each on 16 vCPUs (AMD EPYC, Intel Xeon).", "HSE06 single point, 6 runs (78 to 79 atoms): 32 to 50 s each on 16 vCPUs (AMD EPYC, Intel Xeon)."]}